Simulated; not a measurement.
{"material": "amorphous Si₀.₆Zr₀.₄O₁.₇₁N₀.₁₉ on GaN", "family": "amorphous insulators on GaN and silicon carbide", "design": {"channel": "GaN", "host": "Si", "guest": "Zr", "share": 0.4, "nitrogen": 0.1}, "what": "one periodic stack of amorphous Si₀.₆Zr₀.₄O₁.₇₁N₀.₁₉ and GaN(0001), with two interfaces", "formula": "Ga120Zr16H18N128O77Si24", "method": "Quenched from the melt with the learned potential PET-MAD, and partly relaxed in r²SCAN with the channel's inner planes held. The barriers use this stack's line-up, HSE06 edges for the channel, and dielectric-dependent PBE0 edges for the vibrating glass. The channel is two mirrored halves, whose backs are capped with hydrogen and face each other across a gap.", "check_against_measurements": {"summary": "Barriers for holes were compared with 18 photoemission values from three groups, mostly of simple oxides on GaN. A change of insulator within one group's values was 0.63 eV off, against 1.03 eV for predicting no change, but among the metal oxides alone it was hardly better than predicting no change. Barriers for electrons failed the same check (1.6 eV off, no better than no change), and oxynitrides, the interface's own dipole and the other properties are unchecked.", "properties": {"barrier for holes": {"bar": "missed, with an error in a change of 0.63 eV, where 0.5 was allowed and predicting no change gives 1.03", "least_change_taken_as_resolved": "0.65 eV"}}, "failed": {"barrier for electrons": "an error in a change of 1.63 eV, against a bar of 0.50 and 1.60 for predicting no change"}}, "known_limit": "Against 12 measured cases on GaN and SiC, ten of this method's conduction edges were within about 0.8 eV, as often high as low. MgO's was about 3 eV too low, and that of an oxide of Al and Ti 1.5 eV too high. So a change in the barrier for electrons between insulators was no better than predicting none.", "caveats": ["By our own rule, a cell is partly crystallised if its cations' strongest Bragg peak is over half a perfect crystal's. Glassy ones have 0.15 to 0.4 of it, and some lie between.", "The hybrid's gaps of these glasses can miss those of real films by about 2 eV either way. Silica's is 9.9 eV against a measured 8.9 (Afanas'ev and Stesmans, 2000), and MgO's barriers on GaN are 2.3 eV for holes and 0.1 for electrons, against a measured 1.2 and 2.8 (Supardan and colleagues, 2019)."], "against_photoemission": "This very pair wasn't compared. In the check's SiO₂ on GaN, the barrier for holes is within 0.1 eV of the median of 2 series of measurements (whose values span 1.2 eV). Nitrogen moves the valence edge, and this design may miss by another amount.", "quench_ps": 13.8, "partly_crystallised": false, "strongest_bragg_peak_of_the_cations": 0.187, "barriers_ev": {"electrons": 2.988, "holes": 0.49}, "r2scan_gap_at_one_k_point_ev": 1.537, "largest_force_left_ev_angstrom": 0.387, "structure_from_learned_potential": {"lattice_angstrom": [[9.567, 5.524, 0.0], [-9.567, 5.524, 0.0], [0.0, 0.0, 47.984]], "sites_fractional": [["Ga", 0.9922, 0.4987, 0.5838], ["Ga", 0.1683, 0.8389, 0.5861], ["Ga", 0.003, 0.0032, 0.5777], ["Ga", 0.162, 0.332, 0.5856], ["Ga", 0.3279, 0.6664, 0.5788], ["Ga", 0.33, 0.1664, 0.5862], ["Ga", 0.4905, 0.4925, 0.5898], ["Ga", 0.6672, 0.8373, 0.5867], ["Ga", 0.4972, 0.0022, 0.5836], ["Ga", 0.6628, 0.3354, 0.5833], ["Ga", 0.8385, 0.6681, 0.5877], ["Ga", 0.8321, 0.1707, 0.583], ["N", 0.1605, 0.6651, 0.5711], ["N", 0.3344, 0.0042, 0.5705], ["N", 0.1672, 0.1702, 0.5699], ["N", 0.3305, 0.5002, 0.5721], ["N", 0.4984, 0.8334, 0.5719], ["N", 0.4957, 0.3347, 0.5719], ["N", 0.6637, 0.6656, 0.576], ["N", 0.8337, 0.0028, 0.5714], ["N", 0.6647, 0.1665, 0.5703], ["N", 0.8298, 0.5023, 0.5702], ["N", 0.0013, 0.8358, 0.5708], ["N", 0.9987, 0.3344, 0.5712], ["Ga", 0.1645, 0.6665, 0.53], ["Ga", 0.3334, 0.0012, 0.5306], ["Ga", 0.1688, 0.1683, 0.5297], ["Ga", 0.3338, 0.4986, 0.5307], ["Ga", 0.5011, 0.8347, 0.5302], ["Ga", 0.499, 0.3336, 0.5313], ["Ga", 0.6661, 0.6652, 0.5328], ["Ga", 0.8324, 0.0004, 0.5298], ["Ga", 0.6662, 0.1672, 0.53], ["Ga", 0.8326, 0.5005, 0.5304], ["Ga", 0.0001, 0.8316, 0.5301], ["Ga", 0.0005, 0.3338, 0.5305], ["N", 0.0, 0.5, 0.5173], ["N", 0.1667, 0.8333, 0.5173], ["N", 0.0, 0.0, 0.5173], ["N", 0.1667, 0.3333, 0.5173], ["N", 0.3333, 0.6667, 0.5173], ["N", 0.3333, 0.1667, 0.5173], ["N", 0.5, 0.5, 0.5173], ["N", 0.6667, 0.8333, 0.5173], ["N", 0.5, 0.0, 0.5173], ["N", 0.6667, 0.3333, 0.5173], ["N", 0.8333, 0.6667, 0.5173], ["N", 0.8333, 0.1667, 0.5173], ["Ga", 0.0, 0.5, 0.4765], ["Ga", 0.1667, 0.8333, 0.4765], ["Ga", 0.0, 0.0, 0.4765], ["Ga", 0.1667, 0.3333, 0.4765], ["Ga", 0.3333, 0.6667, 0.4765], ["Ga", 0.3333, 0.1667, 0.4765], ["Ga", 0.5, 0.5, 0.4765], ["Ga", 0.6667, 0.8333, 0.4765], ["Ga", 0.5, 0.0, 0.4765], ["Ga", 0.6667, 0.3333, 0.4765], ["Ga", 0.8333, 0.6667, 0.4765], ["Ga", 0.8333, 0.1667, 0.4765], ["N", 0.1667, 0.6667, 0.4631], ["N", 0.3333, 1.0, 0.4631], ["N", 0.1667, 0.1667, 0.4631], ["N", 0.3333, 0.5, 0.4631], ["N", 0.5, 0.8333, 0.4631], ["N", 0.5, 0.3333, 0.4631], ["N", 0.6667, 0.6667, 0.4631], ["N", 0.8333, 1.0, 0.4631], ["N", 0.6667, 0.1667, 0.4631], ["N", 0.8333, 0.5, 0.4631], ["N", 0.0, 0.8333, 0.4631], ["N", 1.0, 0.3333, 0.4631], ["Ga", 0.1667, 0.6667, 0.4224], ["Ga", 0.3333, 1.0, 0.4224], ["Ga", 0.1667, 0.1667, 0.4224], ["Ga", 0.3333, 0.5, 0.4224], ["Ga", 0.5, 0.8333, 0.4224], ["Ga", 0.5, 0.3333, 0.4224], ["Ga", 0.6667, 0.6667, 0.4224], ["Ga", 0.8333, 1.0, 0.4224], ["Ga", 0.6667, 0.1667, 0.4224], ["Ga", 0.8333, 0.5, 0.4224], ["Ga", 0.0, 0.8333, 0.4224], ["Ga", 1.0, 0.3333, 0.4224], ["N", 0.0, 0.5, 0.409], ["N", 0.1667, 0.8333, 0.409], ["N", 0.0, 0.0, 0.409], ["N", 0.1667, 0.3333, 0.409], ["N", 0.3333, 0.6667, 0.409], ["N", 0.3333, 0.1667, 0.409], ["N", 0.5, 0.5, 0.409], ["N", 0.6667, 0.8333, 0.409], ["N", 0.5, 0.0, 0.409], ["N", 0.6667, 0.3333, 0.409], ["N", 0.8333, 0.6667, 0.409], ["N", 0.8333, 0.1667, 0.409], ["Ga", 0.0, 0.5, 0.3682], ["Ga", 0.1667, 0.8333, 0.3682], ["Ga", 0.0, 0.0, 0.3682], ["Ga", 0.1667, 0.3333, 0.3682], ["Ga", 0.3333, 0.6667, 0.3682], ["Ga", 0.3333, 0.1667, 0.3682], ["Ga", 0.5, 0.5, 0.3682], ["Ga", 0.6667, 0.8333, 0.3682], ["Ga", 0.5, 0.0, 0.3682], ["Ga", 0.6667, 0.3333, 0.3682], ["Ga", 0.8333, 0.6667, 0.3682], ["Ga", 0.8333, 0.1667, 0.3682], ["N", 0.1667, 0.6667, 0.3549], ["N", 0.3333, 1.0, 0.3549], ["N", 0.1667, 0.1667, 0.3549], ["N", 0.3333, 0.5, 0.3549], ["N", 0.5, 0.8333, 0.3549], ["N", 0.5, 0.3333, 0.3549], ["N", 0.6667, 0.6667, 0.3549], ["N", 0.8333, 1.0, 0.3549], ["N", 0.6667, 0.1667, 0.3549], ["N", 0.8333, 0.5, 0.3549], ["N", 0.0, 0.8333, 0.3549], ["N", 1.0, 0.3333, 0.3549], ["H", 0.3333, 1.0, 0.3336], ["H", 0.1667, 0.1667, 0.3336], ["H", 0.3333, 0.5, 0.3336], ["H", 0.5, 0.8333, 0.3336], ["H", 0.6667, 0.6667, 0.3336], ["H", 0.6667, 0.1667, 0.3336], ["H", 0.8333, 0.5, 0.3336], ["H", 0.0, 0.8333, 0.3336], ["H", 1.0, 0.3333, 0.3336], ["Ga", 0.9935, 0.4967, 0.003], ["Ga", 0.1607, 0.8255, 0.9981], ["Ga", 0.9968, 0.9993, 0.9982], ["Ga", 0.1603, 0.331, 0.9995], ["Ga", 0.3295, 0.666, 0.0021], ["Ga", 0.3382, 0.1697, 0.9995], ["Ga", 0.4975, 0.5023, 0.0008], ["Ga", 0.6646, 0.8468, 0.9947], ["Ga", 0.4926, 0.0012, 0.0018], ["Ga", 0.6595, 0.341, 0.0021], ["Ga", 0.8376, 0.675, 0.0047], ["Ga", 0.8241, 0.1681, 0.9998], ["N", 0.1624, 0.6634, 0.0147], ["N", 0.3236, 0.9967, 0.0129], ["N", 0.1675, 0.168, 0.0112], ["N", 0.3281, 0.498, 0.0135], ["N", 0.4963, 0.8326, 0.013], ["N", 0.4967, 0.3393, 0.0153], ["N", 0.6635, 0.6751, 0.0112], ["N", 0.8313, 0.0043, 0.0126], ["N", 0.6616, 0.1735, 0.014], ["N", 0.829, 0.4991, 0.0151], ["N", 0.0069, 0.8421, 0.0147], ["N", 0.9949, 0.3285, 0.0135], ["Ga", 0.1666, 0.6673, 0.0547], ["Ga", 0.3312, 0.9991, 0.0537], ["Ga", 0.1666, 0.1663, 0.053], ["Ga", 0.3323, 0.4992, 0.0543], ["Ga", 0.5009, 0.8333, 0.0538], ["Ga", 0.4995, 0.3338, 0.0551], ["Ga", 0.6653, 0.6688, 0.0533], ["Ga", 0.8329, 1.0, 0.0531], ["Ga", 0.6667, 0.1677, 0.0544], ["Ga", 0.8326, 0.4991, 0.0553], ["Ga", 0.003, 0.8362, 0.0545], ["Ga", 0.9993, 0.3316, 0.0543], ["N", 0.0, 0.5, 0.0675], ["N", 0.1667, 0.8333, 0.0675], ["N", 0.0, 0.0, 0.0675], ["N", 0.1667, 0.3333, 0.0675], ["N", 0.3333, 0.6667, 0.0675], ["N", 0.3333, 0.1667, 0.0675], ["N", 0.5, 0.5, 0.0675], ["N", 0.6667, 0.8333, 0.0675], ["N", 0.5, 0.0, 0.0675], ["N", 0.6667, 0.3333, 0.0675], ["N", 0.8333, 0.6667, 0.0675], ["N", 0.8333, 0.1667, 0.0675], ["Ga", 0.0, 0.5, 0.1083], ["Ga", 0.1667, 0.8333, 0.1083], ["Ga", 0.0, 0.0, 0.1083], ["Ga", 0.1667, 0.3333, 0.1083], ["Ga", 0.3333, 0.6667, 0.1083], ["Ga", 0.3333, 0.1667, 0.1083], ["Ga", 0.5, 0.5, 0.1083], ["Ga", 0.6667, 0.8333, 0.1083], ["Ga", 0.5, 0.0, 0.1083], ["Ga", 0.6667, 0.3333, 0.1083], ["Ga", 0.8333, 0.6667, 0.1083], ["Ga", 0.8333, 0.1667, 0.1083], ["N", 0.1667, 0.6667, 0.1216], ["N", 0.3333, 1.0, 0.1216], ["N", 0.1667, 0.1667, 0.1216], ["N", 0.3333, 0.5, 0.1216], ["N", 0.5, 0.8333, 0.1216], ["N", 0.5, 0.3333, 0.1216], ["N", 0.6667, 0.6667, 0.1216], ["N", 0.8333, 1.0, 0.1216], ["N", 0.6667, 0.1667, 0.1216], ["N", 0.8333, 0.5, 0.1216], ["N", 0.0, 0.8333, 0.1216], ["N", 1.0, 0.3333, 0.1216], ["Ga", 0.1667, 0.6667, 0.1624], ["Ga", 0.3333, 1.0, 0.1624], ["Ga", 0.1667, 0.1667, 0.1624], ["Ga", 0.3333, 0.5, 0.1624], ["Ga", 0.5, 0.8333, 0.1624], ["Ga", 0.5, 0.3333, 0.1624], ["Ga", 0.6667, 0.6667, 0.1624], ["Ga", 0.8333, 1.0, 0.1624], ["Ga", 0.6667, 0.1667, 0.1624], ["Ga", 0.8333, 0.5, 0.1624], ["Ga", 0.0, 0.8333, 0.1624], ["Ga", 1.0, 0.3333, 0.1624], ["N", 0.0, 0.5, 0.1757], ["N", 0.1667, 0.8333, 0.1757], ["N", 0.0, 0.0, 0.1757], ["N", 0.1667, 0.3333, 0.1757], ["N", 0.3333, 0.6667, 0.1757], ["N", 0.3333, 0.1667, 0.1757], ["N", 0.5, 0.5, 0.1757], ["N", 0.6667, 0.8333, 0.1757], ["N", 0.5, 0.0, 0.1757], ["N", 0.6667, 0.3333, 0.1757], ["N", 0.8333, 0.6667, 0.1757], ["N", 0.8333, 0.1667, 0.1757], ["Ga", 0.0, 0.5, 0.2165], ["Ga", 0.1667, 0.8333, 0.2165], ["Ga", 0.0, 0.0, 0.2165], ["Ga", 0.1667, 0.3333, 0.2165], ["Ga", 0.3333, 0.6667, 0.2165], ["Ga", 0.3333, 0.1667, 0.2165], ["Ga", 0.5, 0.5, 0.2165], ["Ga", 0.6667, 0.8333, 0.2165], ["Ga", 0.5, 0.0, 0.2165], ["Ga", 0.6667, 0.3333, 0.2165], ["Ga", 0.8333, 0.6667, 0.2165], ["Ga", 0.8333, 0.1667, 0.2165], ["N", 0.1667, 0.6667, 0.2298], ["N", 0.3333, 1.0, 0.2298], ["N", 0.1667, 0.1667, 0.2298], ["N", 0.3333, 0.5, 0.2298], ["N", 0.5, 0.8333, 0.2298], ["N", 0.5, 0.3333, 0.2298], ["N", 0.6667, 0.6667, 0.2298], ["N", 0.8333, 1.0, 0.2298], ["N", 0.6667, 0.1667, 0.2298], ["N", 0.8333, 0.5, 0.2298], ["N", 0.0, 0.8333, 0.2298], ["N", 1.0, 0.3333, 0.2298], ["H", 0.3333, 1.0, 0.2511], ["H", 0.1667, 0.1667, 0.2511], ["H", 0.3333, 0.5, 0.2511], ["H", 0.5, 0.8333, 0.2511], ["H", 0.6667, 0.6667, 0.2511], ["H", 0.6667, 0.1667, 0.2511], ["H", 0.8333, 0.5, 0.2511], ["H", 0.0, 0.8333, 0.2511], ["H", 1.0, 0.3333, 0.2511], ["O", 0.1442, 0.5892, 0.6629], ["O", 0.7742, 0.165, 0.7264], ["O", 0.7036, 0.9929, 0.8605], ["O", 0.0899, 0.2028, 0.7179], ["O", 0.1815, 0.7725, 0.9619], ["Si", 0.2339, 0.3187, 0.7015], ["O", 0.1177, 0.041, 0.7519], ["O", 0.8112, 0.3435, 0.6681], ["O", 0.2967, 0.6146, 0.9616], ["O", 0.6283, 0.186, 0.8653], ["O", 0.5239, 0.0179, 0.6231], ["Si", 0.5833, 0.0295, 0.8549], ["N", 0.3055, 0.1602, 0.6248], ["O", 0.0808, 0.3124, 0.8937], ["Si", 0.8661, 0.4708, 0.6924], ["O", 0.6194, 0.2639, 0.7577], ["Zr", 0.3527, 0.0257, 0.6454], ["Si", 0.9425, 0.0573, 0.8039], ["Si", 0.6438, 0.038, 0.9484], ["O", 0.7341, 0.4656, 0.8749], ["Si", 0.1555, 0.5548, 0.6948], ["O", 0.1349, 0.142, 0.8649], ["O", 0.1637, 0.7166, 0.8728], ["O", 0.2749, 0.9684, 0.9023], ["O", 0.2512, 0.6961, 0.7125], ["O", 0.8662, 0.3582, 0.9039], ["O", 0.9672, 0.1341, 0.772], ["O", 0.283, 0.5037, 0.7583], ["Si", 0.941, 0.3064, 0.8198], ["Zr", 0.4717, 0.5589, 0.7391], ["O", 0.4827, 0.1568, 0.6745], ["O", 0.6763, 0.0435, 0.6685], ["Zr", 0.9152, 0.0925, 0.875], ["Si", 0.1481, 0.6234, 0.9508], ["O", 0.2659, 0.4622, 0.8113], ["O", 0.898, 0.6839, 0.9696], ["Zr", 0.4749, 0.1234, 0.8998], ["O", 0.0262, 0.3836, 0.7889], ["O", 0.7206, 0.3959, 0.7114], ["Si", 0.1644, 0.0629, 0.8387], ["O", 0.1534, 0.2981, 0.6224], ["O", 0.374, 0.3726, 0.7197], ["N", 0.2128, 0.8455, 0.6228], ["Zr", 0.8361, 0.9084, 0.9323], ["Zr", 0.9693, 0.3068, 0.9317], ["O", 0.4348, 0.4598, 0.962], ["O", 0.1889, 0.6425, 0.7904], ["O", 0.8473, 0.5594, 0.9233], ["O", 0.5592, 0.2972, 0.8194], ["O", 0.3322, 0.0258, 0.7769], ["Zr", 0.101, 0.5143, 0.8773], ["Si", 0.289, 0.2988, 0.6368], ["Si", 0.4945, 0.3422, 0.9451], ["Si", 0.8159, 0.3423, 0.6342], ["O", 0.8766, 0.1105, 0.9178], ["Zr", 0.765, 0.4089, 0.8381], ["O", 0.3812, 0.2907, 0.9192], ["O", 0.4269, 0.9404, 0.8701], ["O", 0.7948, 0.1913, 0.9609], ["Si", 0.3751, 0.5404, 0.8365], ["O", 0.5338, 0.9991, 0.8218], ["N", 0.9508, 0.1682, 0.8288], ["Si", 0.4333, 0.2912, 0.8389], ["O", 0.0118, 0.4867, 0.9649], ["O", 0.4872, 0.6969, 0.8271], ["Si", 0.3131, 0.8635, 0.7078], ["N", 0.4897, 0.9558, 0.7147], ["O", 0.9824, 0.985, 0.9606], ["O", 0.2765, 0.5289, 0.8632], ["Si", 0.0034, 0.0804, 0.7411], ["Si", 0.3093, 0.4791, 0.9474], ["Si", 0.7618, 0.4216, 0.9049], ["O", 0.8575, 0.5788, 0.8162], ["O", 0.1583, 0.3451, 0.9583], ["Zr", 0.6377, 0.9049, 0.7328], ["O", 0.6503, 0.4546, 0.9633], ["Zr", 0.0582, 0.6974, 0.6474], ["O", 0.6348, 0.036, 0.7725], ["O", 0.8902, 0.9235, 0.8905], ["O", 0.912, 0.6202, 0.6801], ["Zr", 0.8275, 0.2627, 0.7618], ["O", 0.2525, 0.8799, 0.6772], ["N", 0.6782, 0.9089, 0.9571], ["O", 0.3348, 0.4947, 0.9151], ["O", 0.8033, 0.1856, 0.6235], ["O", 0.9623, 0.4689, 0.6222], ["N", 0.43, 0.4342, 0.8495], ["O", 0.2302, 0.9084, 0.7294], ["O", 0.2556, 0.2728, 0.6704], ["Zr", 0.9958, 0.621, 0.7863], ["O", 0.0427, 0.9986, 0.8151], ["Zr", 0.6224, 0.1458, 0.6967], ["O", 0.5487, 0.7614, 0.7658], ["Si", 0.2533, 0.8828, 0.8736], ["O", 0.9077, 0.6876, 0.6222], ["O", 0.6113, 0.3192, 0.9211], ["Si", 0.1874, 0.9467, 0.7583], ["O", 0.4275, 0.4448, 0.6259], ["O", 0.9958, 0.4688, 0.7081], ["O", 0.7897, 0.9183, 0.8023], ["O", 0.6808, 0.3375, 0.6211], ["O", 0.2234, 0.458, 0.6977], ["Si", 0.2021, 0.5054, 0.7854], ["Si", 0.7774, 0.603, 0.9476], ["O", 0.6262, 0.5147, 0.7502], ["Zr", 0.2947, 0.3403, 0.8859], ["O", 0.2978, 0.1806, 0.8211], ["Si", 0.7047, 0.4283, 0.7454], ["O", 0.4111, 0.2203, 0.8697], ["O", 0.7154, 0.6946, 0.9358], ["O", 0.6052, 0.0637, 0.9172], ["O", 0.5587, 0.7195, 0.7141], ["O", 0.8486, 0.9634, 0.7315], ["O", 0.1236, 0.5572, 0.9202], ["O", 0.4267, 0.2089, 0.9655], ["N", 0.9598, 0.4183, 0.8451], ["O", 0.5096, 0.0191, 0.9651], ["Si", 0.6688, 0.0272, 0.6359], ["O", 0.6878, 0.906, 0.6223], ["Zr", 0.5233, 0.1256, 0.7898], ["Zr", 0.5951, 0.8612, 0.8019], ["O", 0.1945, 0.9406, 0.8489], ["O", 0.7812, 0.2648, 0.8063], ["O", 0.0668, 0.8095, 0.7736], ["N", 0.8639, 0.4713, 0.7586]]}, "structure_after_r2scan": {"lattice_angstrom": [[9.567, 5.524, 0.0], [-9.567, 5.524, 0.0], [0.0, 0.0, 47.984]], "sites_fractional": [["Ga", 0.9946, 0.4966, 0.584], ["Ga", 0.172, 0.8352, 0.5871], ["Ga", 0.0064, 0.003, 0.5785], ["Ga", 0.1662, 0.3299, 0.5864], ["Ga", 0.329, 0.6673, 0.5805], ["Ga", 0.3336, 0.1614, 0.586], ["Ga", 0.4932, 0.4894, 0.5895], ["Ga", 0.6701, 0.8342, 0.5861], ["Ga", 0.5006, 0.9993, 0.5841], ["Ga", 0.6658, 0.3333, 0.584], ["Ga", 0.8443, 0.6669, 0.5884], ["Ga", 0.8347, 0.1685, 0.5827], ["N", 0.161, 0.6619, 0.5708], ["N", 0.3377, 0.0001, 0.5705], ["N", 0.1711, 0.1689, 0.57], ["N", 0.3331, 0.5006, 0.5727], ["N", 0.5012, 0.8313, 0.5719], ["N", 0.4992, 0.3321, 0.5718], ["N", 0.6678, 0.663, 0.576], ["N", 0.8365, 0.0014, 0.5711], ["N", 0.6672, 0.1649, 0.5704], ["N", 0.8321, 0.5, 0.5705], ["N", 0.0054, 0.8359, 0.5713], ["N", 0.0024, 0.3323, 0.5715], ["Ga", 0.1649, 0.6662, 0.5303], ["Ga", 0.3337, 0.0006, 0.5308], ["Ga", 0.169, 0.1683, 0.5299], ["Ga", 0.3339, 0.499, 0.5313], ["Ga", 0.5008, 0.8341, 0.5305], ["Ga", 0.4998, 0.3332, 0.5314], ["Ga", 0.6667, 0.6646, 0.5329], ["Ga", 0.833, 0.0003, 0.5299], ["Ga", 0.6661, 0.167, 0.5303], ["Ga", 0.8328, 0.5002, 0.5307], ["Ga", 0.0007, 0.8318, 0.5306], ["Ga", 0.0012, 0.3338, 0.5308], ["N", 0.0, 0.5, 0.5173], ["N", 0.1667, 0.8333, 0.5173], ["N", 0.0, 0.0, 0.5173], ["N", 0.1667, 0.3333, 0.5173], ["N", 0.3333, 0.6667, 0.5173], ["N", 0.3333, 0.1667, 0.5173], ["N", 0.5, 0.5, 0.5173], ["N", 0.6667, 0.8333, 0.5173], ["N", 0.5, 0.0, 0.5173], ["N", 0.6667, 0.3333, 0.5173], ["N", 0.8333, 0.6667, 0.5173], ["N", 0.8333, 0.1667, 0.5173], ["Ga", 0.0, 0.5, 0.4765], ["Ga", 0.1667, 0.8333, 0.4765], ["Ga", 0.0, 0.0, 0.4765], ["Ga", 0.1667, 0.3333, 0.4765], ["Ga", 0.3333, 0.6667, 0.4765], ["Ga", 0.3333, 0.1667, 0.4765], ["Ga", 0.5, 0.5, 0.4765], ["Ga", 0.6667, 0.8333, 0.4765], ["Ga", 0.5, 0.0, 0.4765], ["Ga", 0.6667, 0.3333, 0.4765], ["Ga", 0.8333, 0.6667, 0.4765], ["Ga", 0.8333, 0.1667, 0.4765], ["N", 0.1667, 0.6667, 0.4631], ["N", 0.3333, 1.0, 0.4631], ["N", 0.1667, 0.1667, 0.4631], ["N", 0.3333, 0.5, 0.4631], ["N", 0.5, 0.8333, 0.4631], ["N", 0.5, 0.3333, 0.4631], ["N", 0.6667, 0.6667, 0.4631], ["N", 0.8333, 1.0, 0.4631], ["N", 0.6667, 0.1667, 0.4631], ["N", 0.8333, 0.5, 0.4631], ["N", 0.0, 0.8333, 0.4631], ["N", 1.0, 0.3333, 0.4631], ["Ga", 0.1667, 0.6667, 0.4224], ["Ga", 0.3333, 1.0, 0.4224], ["Ga", 0.1667, 0.1667, 0.4224], ["Ga", 0.3333, 0.5, 0.4224], ["Ga", 0.5, 0.8333, 0.4224], ["Ga", 0.5, 0.3333, 0.4224], ["Ga", 0.6667, 0.6667, 0.4224], ["Ga", 0.8333, 1.0, 0.4224], ["Ga", 0.6667, 0.1667, 0.4224], ["Ga", 0.8333, 0.5, 0.4224], ["Ga", 0.0, 0.8333, 0.4224], ["Ga", 1.0, 0.3333, 0.4224], ["N", 0.0, 0.5, 0.409], ["N", 0.1667, 0.8333, 0.409], ["N", 0.0, 0.0, 0.409], ["N", 0.1667, 0.3333, 0.409], ["N", 0.3333, 0.6667, 0.409], ["N", 0.3333, 0.1667, 0.409], ["N", 0.5, 0.5, 0.409], ["N", 0.6667, 0.8333, 0.409], ["N", 0.5, 0.0, 0.409], ["N", 0.6667, 0.3333, 0.409], ["N", 0.8333, 0.6667, 0.409], ["N", 0.8333, 0.1667, 0.409], ["Ga", 0.0, 0.5, 0.3682], ["Ga", 0.1667, 0.8333, 0.3682], ["Ga", 0.0, 0.0, 0.3682], ["Ga", 0.1667, 0.3333, 0.3682], ["Ga", 0.3333, 0.6667, 0.3682], ["Ga", 0.3333, 0.1667, 0.3682], ["Ga", 0.5, 0.5, 0.3682], ["Ga", 0.6667, 0.8333, 0.3682], ["Ga", 0.5, 0.0, 0.3682], ["Ga", 0.6667, 0.3333, 0.3682], ["Ga", 0.8333, 0.6667, 0.3682], ["Ga", 0.8333, 0.1667, 0.3682], ["N", 0.1667, 0.6667, 0.3549], ["N", 0.3333, 1.0, 0.3549], ["N", 0.1667, 0.1667, 0.3549], ["N", 0.3333, 0.5, 0.3549], ["N", 0.5, 0.8333, 0.3549], ["N", 0.5, 0.3333, 0.3549], ["N", 0.6667, 0.6667, 0.3549], ["N", 0.8333, 1.0, 0.3549], ["N", 0.6667, 0.1667, 0.3549], ["N", 0.8333, 0.5, 0.3549], ["N", 0.0, 0.8333, 0.3549], ["N", 1.0, 0.3333, 0.3549], ["H", 0.3333, 1.0, 0.3336], ["H", 0.1667, 0.1667, 0.3336], ["H", 0.3333, 0.5, 0.3336], ["H", 0.5, 0.8333, 0.3336], ["H", 0.6667, 0.6667, 0.3336], ["H", 0.6667, 0.1667, 0.3336], ["H", 0.8333, 0.5, 0.3336], ["H", 0.0, 0.8333, 0.3336], ["H", 1.0, 0.3333, 0.3336], ["Ga", 0.9993, 0.4985, 0.002], ["Ga", 0.1641, 0.828, 0.9985], ["Ga", 0.9989, 0.005, 0.9966], ["Ga", 0.1641, 0.3329, 0.0005], ["Ga", 0.3295, 0.6658, 0.0012], ["Ga", 0.3403, 0.1693, 0.999], ["Ga", 0.4943, 0.5044, 0.9997], ["Ga", 0.6661, 0.8365, 0.9958], ["Ga", 0.4958, 0.9988, 0.0014], ["Ga", 0.6628, 0.3397, 0.0042], ["Ga", 0.8358, 0.6764, 0.0014], ["Ga", 0.8264, 0.1639, 0.0001], ["N", 0.1652, 0.6659, 0.0149], ["N", 0.3284, 0.9981, 0.0128], ["N", 0.1704, 0.1679, 0.0113], ["N", 0.3269, 0.4993, 0.0145], ["N", 0.4981, 0.8305, 0.0132], ["N", 0.4979, 0.3402, 0.0143], ["N", 0.6636, 0.6697, 0.0123], ["N", 0.8326, 0.001, 0.013], ["N", 0.6643, 0.1724, 0.0138], ["N", 0.833, 0.5048, 0.0132], ["N", 0.0047, 0.8416, 0.0126], ["N", 0.995, 0.328, 0.0135], ["Ga", 0.1675, 0.6675, 0.0547], ["Ga", 0.3319, 0.9992, 0.0536], ["Ga", 0.1667, 0.1659, 0.053], ["Ga", 0.3323, 0.5, 0.0545], ["Ga", 0.5006, 0.8322, 0.0537], ["Ga", 0.4985, 0.3343, 0.0547], ["Ga", 0.6656, 0.6679, 0.0533], ["Ga", 0.8333, 0.9992, 0.0532], ["Ga", 0.6669, 0.1668, 0.0546], ["Ga", 0.834, 0.5015, 0.0546], ["Ga", 0.002, 0.836, 0.0534], ["Ga", 0.9994, 0.3318, 0.0541], ["N", 0.0, 0.5, 0.0675], ["N", 0.1667, 0.8333, 0.0675], ["N", 0.0, 0.0, 0.0675], ["N", 0.1667, 0.3333, 0.0675], ["N", 0.3333, 0.6667, 0.0675], ["N", 0.3333, 0.1667, 0.0675], ["N", 0.5, 0.5, 0.0675], ["N", 0.6667, 0.8333, 0.0675], ["N", 0.5, 0.0, 0.0675], ["N", 0.6667, 0.3333, 0.0675], ["N", 0.8333, 0.6667, 0.0675], ["N", 0.8333, 0.1667, 0.0675], ["Ga", 0.0, 0.5, 0.1083], ["Ga", 0.1667, 0.8333, 0.1083], ["Ga", 0.0, 0.0, 0.1083], ["Ga", 0.1667, 0.3333, 0.1083], ["Ga", 0.3333, 0.6667, 0.1083], ["Ga", 0.3333, 0.1667, 0.1083], ["Ga", 0.5, 0.5, 0.1083], ["Ga", 0.6667, 0.8333, 0.1083], ["Ga", 0.5, 0.0, 0.1083], ["Ga", 0.6667, 0.3333, 0.1083], ["Ga", 0.8333, 0.6667, 0.1083], ["Ga", 0.8333, 0.1667, 0.1083], ["N", 0.1667, 0.6667, 0.1216], ["N", 0.3333, 1.0, 0.1216], ["N", 0.1667, 0.1667, 0.1216], ["N", 0.3333, 0.5, 0.1216], ["N", 0.5, 0.8333, 0.1216], ["N", 0.5, 0.3333, 0.1216], ["N", 0.6667, 0.6667, 0.1216], ["N", 0.8333, 1.0, 0.1216], ["N", 0.6667, 0.1667, 0.1216], ["N", 0.8333, 0.5, 0.1216], ["N", 0.0, 0.8333, 0.1216], ["N", 1.0, 0.3333, 0.1216], ["Ga", 0.1667, 0.6667, 0.1624], ["Ga", 0.3333, 1.0, 0.1624], ["Ga", 0.1667, 0.1667, 0.1624], ["Ga", 0.3333, 0.5, 0.1624], ["Ga", 0.5, 0.8333, 0.1624], ["Ga", 0.5, 0.3333, 0.1624], ["Ga", 0.6667, 0.6667, 0.1624], ["Ga", 0.8333, 1.0, 0.1624], ["Ga", 0.6667, 0.1667, 0.1624], ["Ga", 0.8333, 0.5, 0.1624], ["Ga", 0.0, 0.8333, 0.1624], ["Ga", 1.0, 0.3333, 0.1624], ["N", 0.0, 0.5, 0.1757], ["N", 0.1667, 0.8333, 0.1757], ["N", 0.0, 0.0, 0.1757], ["N", 0.1667, 0.3333, 0.1757], ["N", 0.3333, 0.6667, 0.1757], ["N", 0.3333, 0.1667, 0.1757], ["N", 0.5, 0.5, 0.1757], ["N", 0.6667, 0.8333, 0.1757], ["N", 0.5, 0.0, 0.1757], ["N", 0.6667, 0.3333, 0.1757], ["N", 0.8333, 0.6667, 0.1757], ["N", 0.8333, 0.1667, 0.1757], ["Ga", 0.0, 0.5, 0.2165], ["Ga", 0.1667, 0.8333, 0.2165], ["Ga", 0.0, 0.0, 0.2165], ["Ga", 0.1667, 0.3333, 0.2165], ["Ga", 0.3333, 0.6667, 0.2165], ["Ga", 0.3333, 0.1667, 0.2165], ["Ga", 0.5, 0.5, 0.2165], ["Ga", 0.6667, 0.8333, 0.2165], ["Ga", 0.5, 0.0, 0.2165], ["Ga", 0.6667, 0.3333, 0.2165], ["Ga", 0.8333, 0.6667, 0.2165], ["Ga", 0.8333, 0.1667, 0.2165], ["N", 0.1667, 0.6667, 0.2298], ["N", 0.3333, 1.0, 0.2298], ["N", 0.1667, 0.1667, 0.2298], ["N", 0.3333, 0.5, 0.2298], ["N", 0.5, 0.8333, 0.2298], ["N", 0.5, 0.3333, 0.2298], ["N", 0.6667, 0.6667, 0.2298], ["N", 0.8333, 1.0, 0.2298], ["N", 0.6667, 0.1667, 0.2298], ["N", 0.8333, 0.5, 0.2298], ["N", 0.0, 0.8333, 0.2298], ["N", 1.0, 0.3333, 0.2298], ["H", 0.3333, 1.0, 0.2511], ["H", 0.1667, 0.1667, 0.2511], ["H", 0.3333, 0.5, 0.2511], ["H", 0.5, 0.8333, 0.2511], ["H", 0.6667, 0.6667, 0.2511], ["H", 0.6667, 0.1667, 0.2511], ["H", 0.8333, 0.5, 0.2511], ["H", 0.0, 0.8333, 0.2511], ["H", 1.0, 0.3333, 0.2511], ["O", 0.1523, 0.5727, 0.6622], ["O", 0.7894, 0.1442, 0.7277], ["O", 0.7334, 0.9563, 0.8562], ["O", 0.1141, 0.1782, 0.7179], ["O", 0.1612, 0.7779, 0.9618], ["Si", 0.2506, 0.3016, 0.7011], ["O", 0.1285, 0.0063, 0.7519], ["O", 0.8216, 0.3329, 0.6684], ["O", 0.2861, 0.6238, 0.9611], ["O", 0.6601, 0.1497, 0.8662], ["O", 0.5353, 0.0148, 0.6234], ["Si", 0.6148, 0.9973, 0.8536], ["N", 0.3123, 0.1464, 0.6245], ["O", 0.0958, 0.255, 0.8955], ["Si", 0.8782, 0.4578, 0.6932], ["O", 0.6333, 0.237, 0.7602], ["Zr", 0.3638, 0.0152, 0.6463], ["Si", 0.9785, 0.0349, 0.8027], ["Si", 0.6491, 0.0011, 0.9493], ["O", 0.7697, 0.4267, 0.8797], ["Si", 0.1671, 0.5356, 0.6939], ["O", 0.1767, 0.1192, 0.8621], ["O", 0.2089, 0.6818, 0.8655], ["O", 0.299, 0.9278, 0.8992], ["O", 0.2754, 0.6762, 0.7105], ["O", 0.8997, 0.3322, 0.9124], ["O", 0.9938, 0.1163, 0.7714], ["O", 0.3055, 0.4821, 0.7576], ["Si", 0.9806, 0.2834, 0.8225], ["Zr", 0.4985, 0.5411, 0.7404], ["O", 0.499, 0.1395, 0.675], ["O", 0.6948, 0.0365, 0.6683], ["Zr", 0.9493, 0.0626, 0.8732], ["Si", 0.1394, 0.6329, 0.9495], ["O", 0.305, 0.4433, 0.8104], ["O", 0.8505, 0.7129, 0.9636], ["Zr", 0.5001, 0.0796, 0.8977], ["O", 0.0593, 0.3659, 0.7913], ["O", 0.7377, 0.3775, 0.7135], ["Si", 0.2058, 0.0379, 0.8363], ["O", 0.1622, 0.2881, 0.6228], ["O", 0.3958, 0.3649, 0.718], ["N", 0.2322, 0.8304, 0.6223], ["Zr", 0.8449, 0.8767, 0.9312], ["Zr", 0.9789, 0.2301, 0.9332], ["O", 0.4412, 0.5062, 0.9634], ["O", 0.2219, 0.6239, 0.7909], ["O", 0.8473, 0.5273, 0.9289], ["O", 0.6051, 0.2762, 0.822], ["O", 0.3452, 0.9913, 0.7765], ["Zr", 0.144, 0.4971, 0.8832], ["Si", 0.2986, 0.2865, 0.6366], ["Si", 0.5152, 0.3105, 0.942], ["Si", 0.8239, 0.3362, 0.6346], ["O", 0.859, 0.0577, 0.9133], ["Zr", 0.8079, 0.3804, 0.842], ["O", 0.4195, 0.3219, 0.9187], ["O", 0.4586, 0.9071, 0.8688], ["O", 0.8008, 0.1544, 0.9608], ["Si", 0.4089, 0.5154, 0.8365], ["O", 0.5571, 0.971, 0.8213], ["N", 0.9892, 0.141, 0.8286], ["Si", 0.4767, 0.2686, 0.8405], ["O", 0.0141, 0.4954, 0.9646], ["O", 0.52, 0.6748, 0.8287], ["Si", 0.3314, 0.8429, 0.7072], ["N", 0.5073, 0.9376, 0.7146], ["O", 0.9923, 0.028, 0.9584], ["O", 0.3032, 0.486, 0.8634], ["Si", 0.0232, 0.0562, 0.7406], ["Si", 0.3065, 0.4905, 0.948], ["Si", 0.79, 0.3883, 0.9106], ["O", 0.9017, 0.5519, 0.8206], ["O", 0.1646, 0.3459, 0.9607], ["Zr", 0.6563, 0.8867, 0.7339], ["O", 0.6356, 0.4492, 0.9594], ["Zr", 0.0716, 0.6863, 0.6478], ["O", 0.6609, 0.0174, 0.774], ["O", 0.9389, 0.9057, 0.8921], ["O", 0.9218, 0.6052, 0.6799], ["Zr", 0.8469, 0.2301, 0.7647], ["O", 0.2674, 0.8626, 0.6769], ["N", 0.6811, 0.8712, 0.9573], ["O", 0.2939, 0.4817, 0.9149], ["O", 0.8114, 0.1811, 0.6231], ["O", 0.9693, 0.4636, 0.6223], ["N", 0.4627, 0.4074, 0.8488], ["O", 0.2421, 0.8788, 0.7288], ["O", 0.2712, 0.2551, 0.67], ["Zr", 0.0234, 0.5898, 0.7879], ["O", 0.0898, 0.9852, 0.8117], ["Zr", 0.6391, 0.1298, 0.6979], ["O", 0.5741, 0.7431, 0.7674], ["Si", 0.2833, 0.8455, 0.8701], ["O", 0.9255, 0.6869, 0.6217], ["O", 0.6265, 0.2738, 0.9237], ["Si", 0.1995, 0.9124, 0.7582], ["O", 0.4353, 0.4335, 0.6254], ["O", 0.0106, 0.4604, 0.7083], ["O", 0.8281, 0.8932, 0.8008], ["O", 0.6897, 0.3337, 0.6216], ["O", 0.2211, 0.4277, 0.696], ["Si", 0.2332, 0.4858, 0.786], ["Si", 0.7557, 0.5896, 0.9416], ["O", 0.6471, 0.4897, 0.7528], ["Zr", 0.3167, 0.3157, 0.8837], ["O", 0.3523, 0.1493, 0.8209], ["Si", 0.7243, 0.4013, 0.7482], ["O", 0.4464, 0.2004, 0.8719], ["O", 0.7115, 0.6687, 0.9202], ["O", 0.6137, 0.0156, 0.9175], ["O", 0.5804, 0.7018, 0.7155], ["O", 0.8665, 0.9443, 0.7312], ["O", 0.1315, 0.6021, 0.9171], ["O", 0.4222, 0.1933, 0.9642], ["N", 0.9968, 0.3816, 0.8507], ["O", 0.52, 0.0013, 0.9648], ["Si", 0.6801, 0.0222, 0.6358], ["O", 0.6958, 0.9001, 0.6218], ["Zr", 0.5325, 0.0962, 0.7911], ["Zr", 0.6325, 0.8402, 0.8035], ["O", 0.2261, 0.9091, 0.8462], ["O", 0.8205, 0.2402, 0.8101], ["O", 0.0811, 0.7733, 0.7733], ["N", 0.8811, 0.4367, 0.7615]]}, "definitions": "The barrier for holes is the channel's valence edge less the insulator's, and that for electrons is the insulator's conduction edge less the channel's. By our own rule, the glass's valence edge passes over one filled level for every 20 anions, which in oxides usually puts it 0.2 to 0.7 eV under the highest, and with nitrogen can put it further. Its conduction edge passes over up to as many empty levels that are spread over fewer than ten atoms.", "run_times": ["r²SCAN and HSE06 on the channel's crystal (4 atoms): 11 s on 16 vCPUs (Intel Xeon).", "melt, quench and vibrations of the glass with PET-MAD, 6 runs (110 atoms): 1,999 to 2,077 s each on 4 vCPUs (AMD EPYC).", "r²SCAN relaxation of the glass in the DFT code, 6 runs (110 atoms): 209 to 580 s each on 16 vCPUs (Intel Xeon).", "levels of the glass in the DFT code, once with HSE06 and twice with dielectric-dependent PBE0, 6 runs (110 atoms): 206 to 447 s each on 16 vCPUs (AMD EPYC, Intel Xeon).", "melt and quench of the insulator on the channel with PET-MAD, 10 runs (293 atoms): 727 to 2,037 s each on 16 vCPUs (AMD EPYC, Intel Xeon).", "r²SCAN relaxation of the stack in the DFT code, 10 runs (383 atoms): 413 to 1,326 s each on 16 vCPUs (AMD EPYC, Intel Xeon)."]}